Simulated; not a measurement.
{"title": "HCl splitting its H–Cl bond, from starts over HfF₄ and O, on fluorinated monoclinic HfO₂(-111), with 18.3 F per nm², at site 2", "sort": "a cation's further halogenation", "process": "chemical etching, by neutral molecules or atoms in a vacuum, with no ions, light or solvent", "equation": "*HfF₄ + HCl(g) → *HfF₄–Cl + H (on 1 O)", "notation": "A star marks an atom that is bound to the rest of the solid, a dot a dangling bond, and (g) one molecule or atom in the gas. A cation is written with every halogen that touches it, shared ones included, and without its other anions, so that isn't its valence.", "surface": "fluorinated monoclinic HfO₂(-111), with 18.3 F per nm².", "molecules": ["HCl, hydrogen chloride"], "series": [{"series": "A molecule parts over two of the surface's atoms (the proton's relay: none; the surface: fluorinated monoclinic HfO₂(-111), with 18.3 F per nm²; the site: 2; the cation's halogens: F₄; the atoms to which its halves are drawn: Hf and O)", "what_changes": "the etchant", "here": "HCl"}, {"series": "A molecule parts over two of the surface's atoms (the etchant: HCl; the proton's relay: none; the cation's halogens: F₄; the atoms to which its halves are drawn: a cation and O)", "what_changes": "the surface and its site", "here": "fluorinated monoclinic HfO₂(-111), with 18.3 F per nm²; site 2, Hf and O"}], "method": {"slab": "The slab was cut from the bulk crystal, with 3 trilayers, of which the lowest is held. Some of the top layer's O were each exchanged for two F, at places that were sought with the learned potential PET-MAD and ranked in r²SCAN+rVV10. That layer is an oxyfluoride, with about a quarter of the F below the surface. Its back has the same ending, which is held too. For this record DFT relaxed all but the 48 held atoms of the slab's 132 (Hf₃₆O₄₈F₄₈), in a periodic cell of 11.87 by 12.09 Å at 114° (1.31 nm²) that is 25 Å high.", "dft": "Plane-wave PAW DFT, with a cutoff of 570 eV (around which the plane waves fade out), the Γ point alone, Gaussian smearing of 0.01 eV and a dipole correction. Each gas is one molecule in a box, at the same cutoff. Structures were converged on r²SCAN+rVV10's own forces, to 0.03 eV/Å unless a doubt says otherwise, by our optimiser, in which a learned potential only chooses the next point. Each energy is then a single point with a search for lower electronic states, magnetic ones included. The values in HSE06-D3(BJ), rev-vdW-DF2, RPBE and ωB97M-V are such single points on r²SCAN+rVV10's structures, and not those methods' own minima or saddles. RPBE has no dispersion term, so can put a state that dispersion binds, as it does a large adsorbed molecule, far too high.", "search": "Paths were searched with the potential PET-MAD (PET-MAD-S 1.6, learned from r²SCAN without spin), with D3(BJ) added. From 3 choices of reacting atoms it relaxed 105 poses with the bonds half made, tried to climb from 11 of them to saddles, and drove the bonds from 26 other starts, and found 25 paths, repeats included. 4 of the lowest paths were then tried in DFT. The record gives one that runs downhill from the gas if there is one, and otherwise the lowest, preferring those without side reactions. Each saddle has a negative curvature in DFT, and was followed down on both sides. A lower path, or another reaction altogether, may exist. Any barrier between the gas and the path's start wasn't searched for in DFT. Beside those counts, a second search from 26 new starts, with another learned potential, offered DFT two further paths. The path that is given came from it.", "zero_point_terms": "They are harmonic, from the vibrations of 6 atoms at and around the reacting bonds, with all the others held.", "warnings": "The optimiser's points go through the program's interface for dynamics, which can warn of a trajectory's energy whenever the search jumps to an unrelated structure. A real change of electronic state at a given structure shows against its single point, and is then listed as a doubt."}, "known_errors": ["This sort of step hasn't been checked against measurements. Where 17 saddles from the same search were set against experiments, mostly for small molecules on silicon and metals, r²SCAN+rVV10's energy from the gas was off by 0.38 eV on average (70% of their mean size), and too low in 16.", "In a random 44 steps with a whole barrier, a harder search from another seed moved that by a mean 0.04 eV (3%), and lowered no highest saddle by over 0.05 eV, but in two it found only a barrier 0.3 or 0.5 eV (5 or 48%) higher. Of eight with a partial or stray path, it lowered one by 1.05 eV (75% of those barriers' mean). Of 11 with no barrier, it gave a saddle in one. ", "Energies are electronic ones, extrapolated to no smearing, with no zero-point, thermal or entropy terms and no spin–orbit coupling. They hold for this slab and coverage, and the slab's size wasn't varied for this case."], "doubts": ["Some of these results are doubtful; see the notes after them."], "reacting_bonds": {"mechanism_searched": "The molecule's Cl goes to Hf. Its H is drawn towards O, but may end elsewhere.", "site_and_mechanism": "over two bonded atoms", "bonds_to_form": ["Hf103–Cl133"], "bonds_to_break": ["Cl133–H134"], "pairs_that_the_search_drew_together": ["O110–H134"], "bonds_free_to_break_or_stay": ["Hf103–O110"]}, "outcome": "One saddle was found on the path.", "values": [{"quantity": "barrier", "definition": "The energy of the saddle less that of the adsorbed complex. The path itself starts 0.09 eV above the latter, and no barrier between those two was calculated.", "eV": {"r²SCAN+rVV10": 1.1, "HSE06-D3(BJ)": 1.17, "rev-vdW-DF2": 1.19, "RPBE": 1.62, "ωB97M-V": 1.18}, "agreement": "The slab's 4 methods with dispersion span 0.09 eV, or 8% of r²SCAN+rVV10's value.", "zero_point_term_to_add_eV": {"r²SCAN+rVV10": -0.05}}, {"quantity": "saddle's energy from the gas", "definition": "The energy of the saddle less that of the reactants apart. It's negative where the saddle lies below the gas's level.", "eV": {"r²SCAN+rVV10": 0.7, "HSE06-D3(BJ)": 0.74, "rev-vdW-DF2": 0.9, "RPBE": 1.88, "ωB97M-V": 0.82}, "agreement": "The slab's 4 methods with dispersion agree on the sign, and span 0.20 eV, or 29% of r²SCAN+rVV10's value. RPBE, without dispersion, has the same sign as r²SCAN+rVV10.", "zero_point_term_to_add_eV": {"r²SCAN+rVV10": 0.01}}, {"quantity": "reverse barrier", "definition": "The energy of the saddle less that of the path's end.", "eV": {"r²SCAN+rVV10": 0.06, "HSE06-D3(BJ)": 0.08, "rev-vdW-DF2": 0.0, "RPBE": -0.07, "ωB97M-V": 0.14}, "agreement": "The slab's 4 methods with dispersion span 0.14 eV. RPBE, without dispersion, has the opposite sign to r²SCAN+rVV10.", "zero_point_term_to_add_eV": {"r²SCAN+rVV10": -0.13}}, {"quantity": "largest rise", "definition": "Each method's own largest rise from one state to a later one, between the reactants and the products, among the states that it calculated. In r²SCAN+rVV10 it's from the adsorbed complex to the saddle.", "eV": {"r²SCAN+rVV10": 1.1, "HSE06-D3(BJ)": 1.17, "rev-vdW-DF2": 1.19, "RPBE": 1.95, "ωB97M-V": 1.18}, "agreement": "The slab's 4 methods with dispersion span 0.09 eV, or 8% of r²SCAN+rVV10's value.", "zero_point_term_to_add_eV": {"r²SCAN+rVV10": -0.05}}, {"quantity": "adsorption energy", "definition": "The energy of the adsorbed complex less that of the reactants apart. It's negative where the gas binds, before it reacts. Only places near the reacting sites were searched.", "eV": {"r²SCAN+rVV10": -0.4, "HSE06-D3(BJ)": -0.42, "rev-vdW-DF2": -0.28, "RPBE": 0.25, "ωB97M-V": -0.36}, "agreement": "The slab's 4 methods with dispersion agree on the sign, and span 0.14 eV, or 35% of r²SCAN+rVV10's value. RPBE, without dispersion, has the opposite sign to r²SCAN+rVV10.", "zero_point_term_to_add_eV": {"r²SCAN+rVV10": 0.06}}, {"quantity": "reaction energy", "definition": "The energy of the path's end less that of the reactants apart. It's negative where the step releases energy. The product is the minimum in which this path ends, and may not be the lowest.", "eV": {"r²SCAN+rVV10": 0.64, "HSE06-D3(BJ)": 0.66, "rev-vdW-DF2": 0.9, "RPBE": 1.95, "ωB97M-V": 0.69}, "agreement": "The slab's 4 methods with dispersion agree on the sign, and span 0.26 eV, or 41% of r²SCAN+rVV10's value. RPBE, without dispersion, has the same sign as r²SCAN+rVV10.", "zero_point_term_to_add_eV": {"r²SCAN+rVV10": 0.14}}], "rate_constants": {"about": "log₁₀ of rates in s⁻¹ over one saddle at one site, by harmonic transition-state theory. Each takes its method's energies, and r²SCAN+rVV10's quantum vibrations of the atoms that the zero-point terms cover, with those under 50 cm⁻¹ raised to that. The spread is that of the methods with dispersion. It isn't the whole error, since tunnelling, other paths, anharmonic motion and the other atoms' entropy are left out. None is given where a barrier is too low for the theory, or from a molecule that the method binds by under 3kT. They haven't been checked against measurements, and aren't rates of growth or etching.", "tables": [{"of": "From the gas over the saddle. It's for a free site and an ideal gas at 1 Torr, and holds while adsorbed molecules mostly desorb again. None is given where they would mostly fill the site.", "rates": [{"celsius": 25, "log10_per_second": {"r²SCAN+rVV10": -9.7, "HSE06-D3(BJ)": -10.4, "rev-vdW-DF2": -13.2, "RPBE": -29.6, "ωB97M-V": -11.8}, "spread_in_decades": 3.5}, {"celsius": 250, "log10_per_second": {"r²SCAN+rVV10": -4.6, "HSE06-D3(BJ)": -5.1, "rev-vdW-DF2": -6.6, "RPBE": -16.0, "ωB97M-V": -5.8}, "spread_in_decades": 2.0}, {"celsius": 600, "log10_per_second": {"r²SCAN+rVV10": -1.8, "HSE06-D3(BJ)": -2.1, "rev-vdW-DF2": -3.0, "RPBE": -8.6, "ωB97M-V": -2.6}, "spread_in_decades": 1.2}]}, {"of": "From the adsorbed complex over the saddle. The molecule can desorb instead, so this doesn't rank gases by how readily they react.", "rates": [{"celsius": 25, "log10_per_second": {"r²SCAN+rVV10": -5.7, "HSE06-D3(BJ)": -6.8, "rev-vdW-DF2": -7.2, "RPBE": null, "ωB97M-V": -7.1}, "spread_in_decades": 1.5}, {"celsius": 250, "log10_per_second": {"r²SCAN+rVV10": 1.9, "HSE06-D3(BJ)": 1.3, "rev-vdW-DF2": 1.1, "RPBE": null, "ωB97M-V": 1.1}, "spread_in_decades": 0.8}, {"celsius": 600, "log10_per_second": {"r²SCAN+rVV10": 5.9, "HSE06-D3(BJ)": 5.6, "rev-vdW-DF2": null, "RPBE": null, "ωB97M-V": 5.5}}]}]}, "notes": ["Where two minima follow each other on the path, the saddle between them wasn't located. They can differ in conformation or in bonding."], "states": {"about": "All of these are r²SCAN+rVV10's, unless a key names another method. An atom's number is its place in the cell, and a bonded neighbour is any atom within about 1.3 times the sum of the covalent radii, which at a saddle can be a mere contact. Energies count from the surface before the step, with any arriving gas far away. An imaginary wavenumber is from DFT's curvature along a direction that the optimiser's model gave, so its size is a lower limit. Stiff vibrations are the harmonic ones above 1300 cm⁻¹, of the atoms around the reacting bonds alone. A slab's gap and edges are those of the whole thin slab at its k-points, surface states and underside included, so they aren't the material's own. Where a molecule has no bound empty level, its LUMO is a state of its box. The dipole is the whole cell's, and is positive where its positive end is on top.", "in_order": [{"state": "the surface before the step", "is": "a minimum", "lengths_Å": {"Hf103–O110": 1.96}, "bonded_neighbours_Å": {"Hf103": "O110 1.96, O82 1.98, O92 2.22, F124 2.01, F115 2.05, F95 2.14, F100 2.34", "O110": "Hf103 1.96, Hf113 2.01, Hf108 2.14"}, "bader_charges_e": {"Hf103": 2.77, "O110": -1.3}, "gap_eV": {"r²SCAN+rVV10": 5.26, "HSE06-D3(BJ)": 6.45}, "band_edges_from_the_vacuum_eV": {"r²SCAN+rVV10": {"highest_filled": -9.73, "lowest_empty": -4.48}, "HSE06-D3(BJ)": {"highest_filled": -10.62, "lowest_empty": -4.17}}, "dipole_e_Å": 0.02}, {"state": "the arriving gas", "is": "a molecule of HCl", "lengths_Å": {"Cl133–H134": 1.28}, "stiff_vibrations_per_cm": [2973], "bonded_neighbours_Å": {"Cl133": "H134 1.28", "H134": "Cl133 1.28"}, "bader_charges_e": {"Cl133": -0.29, "H134": 0.29}, "homo_lumo_gap_eV": {"r²SCAN+rVV10": 7.77, "HSE06-D3(BJ)": 8.29}}, {"state": "the adsorbed complex", "is": "a minimum off the path, the lowest that was found with the gas whole, which may lie at another site", "energy_eV": -0.4, "lengths_Å": {"Cl133–H134": 1.3, "Cl133–Hf103": 3.02, "H134–F129": 1.74}, "stiff_vibrations_per_cm": [2693], "bonded_neighbours_Å": {"Hf103": "O110 1.95, O82 2.01, O92 2.26, F124 2.04, F115 2.05, F95 2.12, F100 2.37, Cl133 3.02", "F129": "Hf108 1.92", "Cl133": "H134 1.30, Hf103 3.02", "H134": "Cl133 1.30"}, "bader_charges_e": {"Hf103": 2.78, "F129": -0.7, "Cl133": -0.35, "H134": 0.4, "sum over the atoms from the gas": 0.05}, "gap_eV": {"r²SCAN+rVV10": 5.05, "HSE06-D3(BJ)": 6.1}, "dipole_e_Å": 0.03, "other_bonds_since_the_reactants": "Hf108–F126 parted"}, {"state": "the path's start", "is": "a minimum", "energy_eV": -0.31, "lengths_Å": {"Hf103–Cl133": 3.9, "Cl133–H134": 1.29, "O110–H134": 3.33, "Hf103–O110": 1.96}}, {"state": "intermediate 1", "is": "a minimum", "energy_eV": -0.01, "lengths_Å": {"Hf103–Cl133": 2.93, "Cl133–H134": 1.3, "O110–H134": 2.66, "Hf103–O110": 1.97}, "other_bonds_since_the_reactants": "Hf104–F127 formed, and F95–Hf107, Hf106–F125 and Hf108–F126 parted"}, {"state": "the saddle", "is": "a saddle", "energy_eV": 0.7, "lengths_Å": {"Hf103–Cl133": 2.58, "Cl133–H134": 1.61, "O110–H134": 1.19, "Hf103–O110": 2.11}, "angles_deg": {"H134–Cl133–Hf103": 61, "O110–Hf103–Cl133": 69}, "imaginary_wavenumber_per_cm": 478, "stiff_vibrations_per_cm": [1433], "bonded_neighbours_Å": {"Hf103": "O82 2.00, O110 2.11, O92 2.18, F115 2.10, F95 2.13, F124 2.18, F100 2.25, H134 2.29, Cl133 2.58", "O110": "H134 1.19, Hf113 2.07, Hf103 2.11, Hf108 2.20", "Cl133": "H134 1.61, Hf103 2.58", "H134": "O110 1.19, Cl133 1.61, Hf103 2.29"}, "bader_charges_e": {"Hf103": 2.77, "O110": -1.31, "Cl133": -0.54, "H134": 0.55, "sum over the atoms from the gas": 0.01}, "gap_eV": {"r²SCAN+rVV10": 4.52, "HSE06-D3(BJ)": 5.59}, "dipole_e_Å": -0.17, "other_bonds_since_the_reactants": "Hf65–F95, Hf98–F124 and Hf104–F127 formed, and F95–Hf107, Hf106–F125 and Hf108–F126 parted"}, {"state": "the path's end", "is": "a minimum", "energy_eV": 0.64, "lengths_Å": {"Hf103–Cl133": 2.46, "Cl133–H134": 2.03, "O110–H134": 1.01, "Hf103–O110": 2.15}, "stiff_vibrations_per_cm": [2961], "bonded_neighbours_Å": {"Hf103": "O82 2.04, O110 2.15, O92 2.18, F115 2.10, F95 2.15, F124 2.19, F100 2.25, Cl133 2.46", "O110": "H134 1.01, Hf113 2.10, Hf103 2.15, Hf108 2.23", "Cl133": "Hf103 2.46", "H134": "O110 1.01"}, "bader_charges_e": {"Hf103": 2.76, "O110": -1.34, "Cl133": -0.6, "H134": 0.65, "sum over the atoms from the gas": 0.05}, "gap_eV": {"r²SCAN+rVV10": 4.28, "HSE06-D3(BJ)": 5.3}, "dipole_e_Å": -0.21, "other_bonds_since_the_reactants": "Hf65–F95, Hf97–F123, Hf98–F124 and Hf104–F127 formed, and F95–Hf107, Hf106–F125, Hf108–F126 and Hf113–F123 parted"}]}, "structures": {"about": "Positions in Å of the reacting groups and the atoms that hold them, with the vacuum along +z. The minima and saddles are r²SCAN+rVV10's. The slab is periodic in its plane, so two bonded atoms may be printed a cell apart.", "the path's start": "O82 4.43 2.86 12.65; O92 2.36 3.61 13.86; F95 6.43 3.74 13.93; F100 5.50 1.20 14.30; Hf103 4.45 3.29 14.59; Hf108 1.90 5.56 14.77; O110 4.00 5.16 14.91; Hf113 4.85 6.98 15.01; F115 3.26 1.82 15.38; F124 5.82 2.82 15.99; Cl133 4.41 4.66 18.24; H134 4.79 5.88 18.06", "the saddle": "O82 4.40 2.64 12.68; O92 2.56 3.73 13.89; F95 6.01 4.38 13.24; F100 5.75 1.46 14.75; Hf103 4.63 3.39 14.51; Hf108 2.02 5.73 14.55; O110 4.12 5.35 15.09; Hf113 4.95 7.25 14.96; F115 3.42 1.79 15.15; F124 6.67 3.62 15.25; Cl133 4.43 3.58 17.08; H134 4.18 4.89 16.18", "the path's end": "O82 4.40 2.63 12.69; O92 2.58 3.75 13.93; F95 5.98 4.42 13.25; F100 5.77 1.47 14.76; Hf103 4.63 3.39 14.58; Hf108 2.00 5.76 14.55; O110 4.12 5.40 15.15; Hf113 4.99 7.30 14.93; F115 3.43 1.76 15.10; F124 6.71 3.66 15.23; Cl133 4.51 3.38 17.03; H134 4.13 5.15 16.13"}, "notes_on_the_results": {"doubts": ["By intermediate 1, Hf104–F127 formed, and Hf106–F125 parted too. The search didn't ask for that, and the energies include it."]}, "run_times": ["search for the step's paths with the learned potential PET-MAD and D3(BJ) (134 atoms): 7,933 s on 16 vCPUs (AMD EPYC).", "starts for a second search with the learned potential PET-MAD and D3(BJ) (134 atoms): 479 s on 8 vCPUs (AMD EPYC).", "searches for saddles and their ends with a learned potential, and not DFT (134 atoms): 139 s on one shared H100.", "single points on a second search's paths with the learned potential PET-MAD and D3(BJ) (134 atoms): 127 s on 4 vCPUs (AMD EPYC).", "r²SCAN+rVV10 relaxation, with the learned potential PET-MAD choosing the steps, 4 runs (132 to 134 atoms): 68 to 216 s each on 16 vCPUs (AMD EPYC).", "r²SCAN+rVV10 single point, with a search for lower electronic states, 8 runs (132 to 134 atoms): 118 to 216 s each on 16 vCPUs (AMD EPYC, Intel Xeon).", "r²SCAN+rVV10 relaxation of a molecule in the DFT code, with the learned potential PET-MAD choosing the steps (2 atoms): 14 s on 8 vCPUs (AMD EPYC).", "r²SCAN+rVV10 single point of a molecule in the DFT code, with a search for lower electronic states (2 atoms): 14 s on 8 vCPUs (AMD EPYC).", "r²SCAN+rVV10 search for saddles and their ends in the DFT code, with the learned potential PET-MAD choosing the steps (134 atoms): 2,973 s on 16 vCPUs (AMD EPYC).", "search for the lowest product with the learned potential PET-MAD and D3(BJ) (134 atoms): 444 s on 16 vCPUs (Intel Xeon).", "rev-vdW-DF2 single point of a molecule in the DFT code, with a search for lower electronic states (2 atoms): 11 s on 8 vCPUs (AMD EPYC).", "RPBE single point of a molecule in the DFT code, with a search for lower electronic states (2 atoms): 6 s on 8 vCPUs (AMD EPYC).", "HSE06-D3(BJ) single point of a molecule in the DFT code, with a search for lower electronic states (2 atoms): 11 s on 8 vCPUs (AMD EPYC).", "ωB97M-V single point of a molecule in the DFT code, with a search for lower electronic states (2 atoms): 27 s on 8 vCPUs (AMD EPYC).", "rev-vdW-DF2 single point, with a search for lower electronic states (132 atoms): 79 s on 16 vCPUs (AMD EPYC).", "RPBE single point, with a search for lower electronic states (132 atoms): 70 s on 16 vCPUs (AMD EPYC).", "HSE06-D3(BJ) single point, with a search for lower electronic states (132 atoms): 20 s on one H100.", "ωB97M-V single point, with a search for lower electronic states (132 atoms): 51 s on one H100.", "rev-vdW-DF2 single points on 3 structures in the DFT code, with a search for lower electronic states (134 atoms): 258 s on 16 vCPUs (Intel Xeon).", "RPBE single points on 3 structures in the DFT code, with a search for lower electronic states (134 atoms): 204 s on 16 vCPUs (AMD EPYC).", "HSE06-D3(BJ) single points on 3 structures in the DFT code, with a search for lower electronic states (134 atoms): 67 s on one H200.", "ωB97M-V single points on 3 structures in the DFT code, with a search for lower electronic states (134 atoms): 174 s on one H200.", "r²SCAN+rVV10 force constants by finite differences in the DFT code, 4 runs (132 to 134 atoms): 473 to 709 s each on 16 vCPUs (AMD EPYC, Intel Xeon).", "r²SCAN+rVV10 force constants by finite differences in the DFT code (2 atoms): 23 s on 8 vCPUs (AMD EPYC)."]}